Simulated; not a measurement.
{"formula": "BaAg2VSe3S", "space_group": "P1", "property": "band gap", "method": {"name": "HSE06, without phonons or spin–orbit coupling", "program": "dft", "known_error": "In our tests on 44 magnetic insulators of 3d metals, HSE06 missed the measured gap, mostly an edge of absorption, by 0.7 eV on average, and was usually too wide."}, "notes": ["HSE06 can open a false gap in a magnetic chalcogenide, pnictide or intermetallic compound of V, Cr, Fe, Co or Ni that is really a metal, or make a real gap far too wide: in one of our tests three times the measured one.", "Coordinates of k are in the reciprocal axes of the conventional cell.", "The remaining notes are on the crystal's structure and ground state.", "Without a U, r²SCAN+rVV10 can turn an insulating sulfide or selenide with moments into a metal, as r²SCAN did GaV₄S₈ in our tests, though most such metals had no gap in HSE06 either.", "r²SCAN+rVV10 can give a metal moments that are too large, or that the real one lacks, and can choose the wrong order."], "structure": {"cell": {"a": 6.395, "b": 6.406, "c": 6.444, "alpha": 115.96, "beta": 111.51, "gamma": 100.64}, "sites": [["Ag", "1a", 0, 0, 0], ["Ag", "1a", 0.3429, 0.3703, 0.0054], ["Ba", "1a", 0.6767, 0.183, 0.4891], ["V", "1a", 0.1918, 0.6607, 0.4727], ["Se", "1a", 0.1515, 0.029, 0.4961], ["Se", "1a", 0.2168, 0.7072, 0.8686], ["Se", "1a", 0.8138, 0.328, 0.1009], ["S", "1a", 0.5454, 0.6626, 0.4988]], "relaxed_in": "r²SCAN+rVV10", "starting_structure": "a calculated one from the Open Quantum Materials Database"}, "values": {"band_gap_eV": 0.1, "gap_type": "direct", "valence_top_at": "zone-boundary point k = (0.5, 0.5, −0.5)", "conduction_bottom_at": "zone-boundary point k = (0.5, 0.5, −0.5)", "least_direct_gap_eV": 0.1}, "ground_state": {"method": "r²SCAN+rVV10", "program": "dft", "energy_above_hull_meV_per_atom": 71, "band_gap_eV": 0.0, "magnetic_order": "ferromagnetic"}, "notes_on_the_results": {"notes": ["Both edges belong to the majority spin."]}, "run_times": {"this_property": ["HSE06 single point with band energies, 4 runs (8 atoms, 100 k-points, spin-polarised): from 1.7 min (bands at 10 k-points) to 1.9 min (bands at 7 k-points) on 16 vCPUs (AMD EPYC), summing to 7.2 min.", "PBEsol+U single point, 2 runs (8 atoms, 3×3×3 k-mesh, spin-polarised): 16 s each on 4 vCPUs (AMD EPYC).", "PBEsol+U search for the lowest filling of the orbitals (8 atoms, 3×3×3 k-mesh, spin-polarised, light settings): 62 s on 4 vCPUs (AMD EPYC).", "Together these used 2.0 vCPU-hours."]}}